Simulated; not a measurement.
{"formula": "GaAsO3", "space_group": "Cm", "property": "infrared spectrum", "method": {"name": "r²SCAN, from the harmonic vibrations at Γ and the Born charges", "program": "dft", "known_error": "In our tests of r²SCAN on 200 measured infrared and Raman lines of 41 crystals, half of the frequencies were within 1.6% and nine in ten within 7%, soft ones worst, but no intensity was compared with a measurement."}, "notes": ["By symmetry, the optical modes are 7A′ + 5A″, seen in both Raman and infrared spectra.", "Only a few kinds of bond are examined in naming a mode's motion, so it may also stretch others.", "The lines are at their harmonic, transverse frequencies. Stability away from Γ wasn't calculated. Intensities are areas, averaged over directions and for a mole of the formula as it's written. A relative one has the largest as 100. Brackets give the direction of the field that is absorbed. Only the main shares of the kinetic energy are given.", "The remaining notes are on the crystal's structure and ground state.", "The gap in r²SCAN is typically 20 to 30% too narrow, by our tests."], "caution": "Some of these results are doubtful; see the notes after them.", "values": {"infrared_active_lines": 12, "strongest_line_cm-1": 621, "its_intensity_km_per_mol": 737, "total_intensity_km_per_mol": 3347, "highest_polar_longitudinal_frequency_cm-1": 775, "lines": [{"frequency_cm-1": 215, "symmetry": "A″ (∥ b)", "relative_intensity": 0, "raman_active": true, "kinetic_energy": "O 97%"}, {"frequency_cm-1": 216, "symmetry": "A′ (⊥ b)", "relative_intensity": 3, "raman_active": true, "kinetic_energy": "Ga 51%, As 41%"}, {"frequency_cm-1": 225, "symmetry": "A″ (∥ b)", "relative_intensity": 2, "raman_active": true, "kinetic_energy": "Ga 46%, As 40%"}, {"frequency_cm-1": 238, "symmetry": "A′ (⊥ b)", "relative_intensity": 21, "raman_active": true, "kinetic_energy": "Ga 62%, As 28%"}, {"frequency_cm-1": 308, "symmetry": "A′ (⊥ b)", "relative_intensity": 55, "raman_active": true, "kinetic_energy": "O 83%"}, {"frequency_cm-1": 313, "symmetry": "A″ (∥ b)", "relative_intensity": 57, "raman_active": true, "kinetic_energy": "O 83%"}, {"frequency_cm-1": 486, "symmetry": "A′ (⊥ b)", "relative_intensity": 97, "raman_active": true, "kinetic_energy": "O 70%, As 29%", "motion": "stretches Ga–O"}, {"frequency_cm-1": 496, "symmetry": "A″ (∥ b)", "relative_intensity": 7, "raman_active": true, "kinetic_energy": "O 89%", "motion": "stretches Ga–O"}, {"frequency_cm-1": 506, "symmetry": "A′ (⊥ b)", "relative_intensity": 15, "raman_active": true, "kinetic_energy": "O 90%"}, {"frequency_cm-1": 609, "symmetry": "A′ (⊥ b)", "relative_intensity": 95, "raman_active": true, "kinetic_energy": "O 93%", "motion": "stretches Ga–O"}, {"frequency_cm-1": 621, "symmetry": "A″ (∥ b)", "relative_intensity": 100, "raman_active": true, "kinetic_energy": "O 93%", "motion": "stretches Ga–O and As–O"}, {"frequency_cm-1": 773, "symmetry": "A′ (⊥ b)", "relative_intensity": 0, "raman_active": true, "kinetic_energy": "O 96%", "motion": "stretches Ga–O and As–O"}]}, "structure": {"cell": {"a": 5.861, "b": 5.495, "c": 3.886, "beta": 94.33}, "sites": [["Ga", "2a", 0, 0, 0], ["As", "2a", 0.3795, 0, 0.6306], ["O", "2a", 0.0774, 0, 0.4819], ["O", "4b", 0.3059, 0.2284, 0.9389]], "relaxed_in": "r²SCAN", "starting_structure": "a calculated one from the Alexandria database"}, "ground_state": {"method": "r²SCAN", "program": "dft", "energy_above_hull_meV_per_atom": 86, "magnetic_order": "none"}, "notes_on_the_results": {"notes": ["The second strongest line, at 486 cm⁻¹, is 97% as strong as the strongest, so a small error could make them change places.", "The Born charges, as means over directions and each element's atoms, are 3.43 for Ga, 2.71 for As and −2.05 for O. A line's dipole needn't follow from the mean Born charges, since their principal values run from −2.93 to −1.31 for O.", "In this method a strain lowers the structure's energy, so it is mechanically unstable, and these values are for it undistorted.", "The remaining notes are on the crystal's structure and ground state.", "The crystal's relaxation moved far from the starting structure."]}, "run_times": {"this_property": ["r²SCAN DFPT Γ-point phonons, permittivity and Born charges with their ground state (5 atoms, 144 k-points, further k-points of its own for the field's response): 28 s on 16 vCPUs (Intel Xeon)."]}}